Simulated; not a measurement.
{"formula": "BiNb3O9", "space_group": "P2_1/m", "property": "relaxed structure and formation energy", "method": {"name": "r²SCAN", "program": "dft", "known_error": "On oxides and halides in our tests, it missed measured formation enthalpies by 0.07 eV per atom and volumes by 1% on average. Its competing phases and elements may have used any of our builds. Put on one zero, their energies agreed within 0.13 meV per atom in nine of ten, but about one magnetic run in fifty ended in another state."}, "notes": ["A learned potential took the relaxation's first steps, and DFT finished it. No distortion of lower symmetry was looked for, except any that an order of spins or orbitals brings, so the crystal may be unstable against one.", "The values with spin–orbit coupling rest on a further run, with no atom moved. All the others leave it out. In our tests on four compounds of Pb, formation energies lay 0.12 eV per atom below measured enthalpies on average without the coupling, and 0.03 below with it.", "The hull is built from a list of measured and predicted phases of these elements, in the same method. Most of those were relaxed by a learned potential and then loosely by DFT, which in a few left the potential's cell as it was.", "In our tests the cohesive energies of 22 transition metals missed by 0.4 eV per atom on average, and a compound carries its elements' errors in proportion.", "Without spin–orbit coupling, which lowers free atoms of Tl, Pb, Bi and Po, the cohesive energy is too high.", "A label such as Nb1 counts that element's sites, in the structure's order.", "The formation energy is relative to rhombohedral Bi, bcc Nb and O₂ molecules.", "Our list of phases has no other structure of this formula, so none was compared."], "values": {"formation_energy_eV_per_atom": -2.606, "energy_above_hull_meV_per_atom": 13, "cohesive_energy_eV_per_atom": 6.23, "band_gap_eV": 2.64, "gap_is_direct": true, "least_direct_gap_eV": 2.64, "density_g_per_cm3": 6.27, "volume_Å3_per_atom": 12.86, "magnetic_order": "none", "formation_energy_with_spin_orbit_eV_per_atom": -2.564, "band_gap_with_spin_orbit_eV": 2.59, "least_direct_gap_with_spin_orbit_eV": 2.59, "dimensions_of_bonding": 3, "is_polar": false, "nearest_neighbours_Å": {"Nb–O": 1.83, "Bi–O": 2.41}, "neighbours": {"Bi": "8 O at 2.41 to 2.57 Å", "Nb1 and Nb2": "6 O at 1.83 to 2.24 Å [NbO₆ octahedron, uneven bonds, angles 76 to 105°]", "O1 and O6": "2 Nb at 1.83 to 2.00 Å (148 to 150° apart)", "O2, O3 and O4": "2 Nb at 1.95 to 2.01 Å (132 to 151° apart) and 1 Bi at 2.41 to 2.57 Å", "O5": "2 Nb at 2.01 and 2.24 Å and 2 Bi at 2.43 and 2.50 Å"}, "shortest_distances_of_other_pairs_Å": {"Nb–Nb": 3.34, "Bi–Nb": 3.49, "Bi–Bi": 3.92}, "lowest_mixture_of_other_formulas": [{"formula": "Nb2O5", "space_group": "C2/c", "share_of_atoms": 0.538, "formation_energy_eV_per_atom": -2.889, "structure_is_from": "the Materials Project"}, {"formula": "BiNbO4", "space_group": "Pnna", "share_of_atoms": 0.462, "formation_energy_eV_per_atom": -2.304, "structure_is_from": "the Materials Project"}], "energy_above_that_mixture_meV_per_atom": 13}, "structure": {"cell": {"a": 5.379, "b": 7.533, "c": 8.259, "beta": 92.17}, "sites": [["Bi", "2e", 0.0384, 0.25, 0.4396], ["Nb", "2a", 0, 0, 0], ["Nb", "4f", 0.4756, 0.0073, 0.701], ["O", "2e", 0.0887, 0.25, 0.9833], ["O", "2e", 0.3471, 0.25, 0.6593], ["O", "2e", 0.4348, 0.25, 0.3108], ["O", "4f", 0.1556, 0.5569, 0.7885], ["O", "4f", 0.2651, 0.5386, 0.4662], ["O", "4f", 0.3201, 0.552, 0.1214]], "relaxed_in": "r²SCAN", "before_relaxation": {"source": "a calculated one from the Alexandria database", "space_group": "P2_1/m", "cell": {"a": 5.432, "b": 7.635, "c": 8.405, "beta": 92.14}, "sites": [["Bi", "2e", 0.0404, 0.25, 0.4401], ["Nb", "2a", 0, 0, 0], ["Nb", "4f", 0.475, 0.0071, 0.7], ["O", "2e", 0.088, 0.25, 0.9825], ["O", "2e", 0.3442, 0.25, 0.658], ["O", "2e", 0.4328, 0.25, 0.3126], ["O", "4f", 0.1558, 0.5582, 0.789], ["O", "4f", 0.2627, 0.5385, 0.4665], ["O", "4f", 0.3207, 0.5512, 0.1223]]}}, "notes_on_the_results": {"notes": ["Through its 8 O, Bi shares edges with 2 Bi and 6 Nb, and corners with 4 Nb. Through its 6 O, Nb1 shares corners with 2 Bi and 6 Nb (Nb–O–Nb 132 to 150°). Through its 6 O, Nb2 shares edges with 3 Bi and 1 Nb, and corners with 1 Bi and 4 Nb (Nb–O–Nb 132 to 151°).", "No moments survive from a start with parallel spins.", "The band gap is direct, at the zone-boundary point k = (0, 0, 0.5). The valence bands are as high at the zone-boundary point k = (0.5, 0, 0), to within 0.01 eV. Here k is in the reciprocal axes of the conventional cell.", "Without spin–orbit coupling, a wide gap in r²SCAN of an oxide of Bi is typically within about 10% of the measured edge of absorption."]}, "run_times": {"relaxation_and_ground_state": ["The learned potential PET-MAD, first guess at the structure, which DFT may not use (26 atoms): 13 s on 4 vCPUs (AMD EPYC).", "r²SCAN single point, 2 runs (26 atoms, 24 k-points): 13 s and 22 s (spin-polarised) on 4 vCPUs (AMD EPYC).", "r²SCAN single point (26 atoms, 112 k-points): 10 s on 16 vCPUs (AMD EPYC).", "r²SCAN relaxation (26 atoms, 24 k-points, 6 steps): 13 s on 16 vCPUs (AMD EPYC).", "r²SCAN single point with band energies, 2 runs (26 atoms, 24 k-points): 7 s (bands at 22 k-points) and 9 s (bands at 73 k-points) on 16 vCPUs (AMD EPYC).", "r²SCAN single point with band energies (26 atoms, 24 k-points, bands at 10 k-points): 13 s on 4 vCPUs (AMD EPYC).", "r²SCAN+SOC single point with band energies (26 atoms, 24 k-points, bands at 12 k-points): 21 s on 16 vCPUs (AMD EPYC).", "Together these used 20 vCPU-minutes."]}}